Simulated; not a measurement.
{"formula": "I", "space_group": "Cmce", "property": "a calculation that gave no result", "of": "the electronic and static permittivities, Born charges and optical vibrations at Γ", "method": {"name": "the dielectric response, starting from the crystal as relaxed in r²SCANh", "program": "our DFT code", "in_general": "Perturbation theory gives the electronic permittivity and Born charges, without dispersion corrections. Where it can't take the ground state's functional, the crystal is relaxed in another. Harmonic vibrations give the ions' part. Against measurements, r²SCAN's electronic permittivity was typically 5% off (HSE06's 2%), at worst 31% high or 66% low, and the top frequency 3%. Across 120 crystals, r²SCAN's static permittivity was typically 4% off below 20, and 21% above. Our DFT code gives the electrons' response and force constants. A repeat uses VASP. Our own scripts take slopes where VASP gives only forces or Berry phases, impose symmetry and sum rules, find the modes, and apply Gonze and Lee's formulas."}, "notes": ["Its times may leave out other runs that it had begun."], "structure": {"cell": {"a": 7.711, "b": 4.664, "c": 9.905}, "sites": [["I", "8f", 0, 0.151, 0.1186]], "relaxed_in": "r²SCANh", "starting_structure": "a measured one from the Crystallography Open Database"}, "notes_on_the_results": {"notes": ["It was stopped before it finished."]}, "run_times": {"this_calculation": ["Our DFT code, r²SCANh DFPT Γ-point phonons with their ground state (4 atoms, 144 k-points): 13 min on 16 vCPUs (AMD EPYC).", "Our DFT code, r²SCANh single point (4 atoms, 75 k-points): 19 s on 16 vCPUs (AMD EPYC).", "Our DFT code, r²SCANh DFPT permittivity and Born charges with their ground state (4 atoms, 75 k-points): 7.5 min on 16 vCPUs (AMD EPYC).", "Our DFT code, r²SCANh DFPT permittivity and Born charges with their ground state, unfinished (4 atoms, 256 k-points): 5.0 h on 16 vCPUs (AMD EPYC).", "Together these used 86 vCPU-hours."]}}